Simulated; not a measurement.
{"formula": "Ti2Co2CuAl5", "space_group": "P4/mbm", "property": "orbital make-up of the electronic states", "method": {"name": "r²SCAN, with Löwdin's projections of the states", "program": "our DFT code", "known_error": "In our tests on 61 crystals, our DFT code and VASP agreed within 0.05 eV on a centre and 1 point on a share nine times in ten, but another choice of orbitals often changes a share by 10 to 60% of itself, and typically moves a centre by 0.1 eV, or by 0.3 for an early metal's d and 0.7 for a metal's p."}, "notes": ["Our DFT code projects the states on free atoms' orbitals, made orthogonal by Löwdin's method, and our own script averages over energy, so counts and shares are approximate.", "A shell's centre is the mean energy of the middle 80% of its filled states, over all its element's atoms, and its marks are the means around their 10% and 90% points. Its count includes its share of the bonds, so a formally empty shell has one too.", "Energies are from the Fermi level, and states are counted down to −12 eV, or −17 for Ti 3d and Al 3p. A shell may have gaps between its marks, so its centre is a mean and needn't be a level. Weight in a distant band can pull a mark far out, and the centre too.", "Densities of states are of both spins, and are converged to about 5%, except beside narrow peaks and in dips. Those at the Fermi level are averaged over about 0.1 eV, so beside a steep edge they take in its tail.", "The rest of the states lies in shells that aren't named, such as most elements' outer s, or in no orbital, as between the atoms. Most metals' empty p shells aren't projected on, so their neighbours' counts and shares take in part of that weight.", "The remaining notes are on the crystal's structure and ground state.", "r²SCAN puts the magnetic metals Cr, Fe and Co too low in energy beside many of their compounds, so one that has been made can seem unstable, most of all where that element is among its competing phases."], "values": {"filled_shells": {"Ti 3d": {"electrons_per_atom": 2.9, "centre_eV": -2.0, "lower_mark_eV": -4.6, "upper_mark_eV": -0.5}, "Co 3d": {"electrons_per_atom": 8.0, "centre_eV": -2.0, "lower_mark_eV": -3.6, "upper_mark_eV": -1.0}, "Cu 3d": {"electrons_per_atom": 9.7, "centre_eV": -3.64, "lower_mark_eV": -4.4, "upper_mark_eV": -2.5}, "Al 3p": {"electrons_per_atom": 2.5, "centre_eV": -3.85, "lower_mark_eV": -7.8, "upper_mark_eV": -0.9}}, "states_at_the_fermi_level_per_eV_per_atom": 0.35, "mean_states_per_eV_per_atom_in_ranges_from_the_fermi_level": {"−1.5 to 0 eV": 0.73, "−0.3 to 0 eV": 0.22, "0 to 0.3 eV": 0.62, "0 to 1.5 eV": 0.66}, "shares_at_the_fermi_level_percent": {"Ti 3d": 38, "Co 3d": 26, "Al 3p": 25, "Cu 3d": 2, "the rest": 9}, "states_at_the_fermi_level_per_eV_per_atom_of_its_element": {"Ti 3d": 0.68, "Co 3d": 0.46, "Cu 3d": 0.07, "Al 3p": 0.18}}, "structure": {"cell": {"a": 8.55, "c": 3.85}, "sites": [["Ti", "4g", 0.176, 0.676, 0], ["Co", "4g", 0.3837, 0.8837, 0], ["Cu", "2a", 0, 0, 0], ["Al", "2c", 0, 0.5, 0.5], ["Al", "8j", 0.0696, 0.2067, 0.5]], "relaxed_in": "r²SCAN", "starting_structure": "a calculated one from the Alexandria database"}, "ground_state": {"method": "r²SCAN", "program": "our DFT code", "energy_above_hull_meV_per_atom": 118, "magnetic_order": "none"}, "notes_on_the_results": {"notes": ["Within 1.5 eV of the Fermi level the density of states, per eV and atom and averaged over about 0.1 eV, is highest (1.27) at −1.45 eV. Within 1.5 eV of the Fermi level it is lowest (0.21) at −0.20 eV."]}, "run_times": {"this_property": ["Our DFT code, r²SCAN single point with density of states (20 atoms, 144 k-points, 1,088-point k-mesh for the density of states): 20 s on 16 vCPUs (AMD EPYC)."]}}